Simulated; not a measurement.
{"formula": "EuHgSn", "space_group": "P6_3mc", "property": "electric field gradients and quadrupole couplings", "method": {"name": "r²SCAN", "program": "dft", "known_error": "These runs use the DFT code's usual PAW data, as the ground state did."}, "notes": ["The gradients are for atoms at rest. Vzz is the tensor's principal value of largest size. A coupling is the size of eQVzz/h, for the isotope's tabulated quadrupole moment Q (Stone, IAEA, INDC(NDS)-0833, 2021).", "Spin–orbit coupling is left out, which can move the gradients at and beside Eu, Hg and Sn. In our tests it moved some heavy elements' by next to nothing, and Bi's in Bi₂Se₃ by over half.", "We haven't compared a gradient at Eu with measurement, so the known error doesn't cover it.", "We haven't compared a gradient at Hg with measurement, so the known error doesn't cover it.", "The gradients are those of the magnetic state, whose order, uneven filling of the orbitals or slight distortion can give a site a gradient or an asymmetry that the structure's symmetry forbids. Where it makes a site's atoms differ, the largest is given. An NQR line leaves out the hyperfine field of that order, which would split it.", "The remaining notes are on the crystal's structure and ground state.", "r²SCAN puts Eu's filled 4f levels too high, which narrows the gap of a compound of divalent Eu or closes it, and its volume can be 5% too small.", "r²SCAN can choose the wrong magnetic order in a metal."], "caution": "Some of these results are doubtful; see the notes after them.", "values": {"sites": {"Eu": {"Vzz_1e21_V_per_m2": 1.12, "asymmetry": 0.0, "isotope": "151Eu", "quadrupole_coupling_size_MHz": 24.5, "highest_NQR_line_MHz": 7.34}, "Hg": {"Vzz_1e21_V_per_m2": 12.9, "asymmetry": 0.0, "Vzz_axis": "along c (towards a neighbouring Sn)", "isotope": "201Hg", "quadrupole_coupling_size_MHz": 121, "highest_NQR_line_MHz": 60.4}, "Sn": {"Vzz_1e21_V_per_m2": 1.04, "asymmetry": 0.0}}}, "structure": {"cell": {"a": 4.919, "c": 7.916}, "sites": [["Eu", "2a", 0, 0, 0], ["Hg", "2b", "1/3", "2/3", 0.1946], ["Sn", "2b", "1/3", "2/3", 0.7841]], "relaxed_in": "r²SCAN", "starting_structure": "a calculated one from the Materials Project"}, "ground_state": {"method": "r²SCAN", "program": "dft", "energy_above_hull_meV_per_atom": 0, "magnetic_order": "ferromagnetic", "kind_of_order_is_decided_in_this_method": false}, "notes_on_the_results": {"notes": ["At Eu and Sn, a coarser mesh of k-points may change the gradient by up to a quarter, or by 0.04 × 10²¹ V/m² where it is small.", "The remaining notes are on the crystal's structure and ground state.", "Learned potentials relaxed some other structures of this formula and put them higher, and DFT didn't calculate them, so one may still be lower.", "The magnetic order is undecided, since the lowest states are too close to rank with confidence."]}, "run_times": {"this_property": ["r²SCAN single point with electric field gradients (6 atoms, 3,179 k-points, spin-polarised): 5.2 min on 4 vCPUs (Intel Xeon).", "r²SCAN single point with electric field gradients on a coarser k-mesh as a check (6 atoms, 1,352 k-points, spin-polarised): 3.4 min on 4 vCPUs (Intel Xeon).", "Together these used 35 vCPU-minutes."]}}